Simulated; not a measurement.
{"material": "amorphous Ge₅₅Si₄₅ oxide", "nominal_atomic_percent": {"Ge": 18.33, "O": 66.67, "Si": 15.0}, "how_its_cells_were_made": "The learned potential PET-MAD-S 1.6 cooled 6 melts of about 100 atoms (starting temperature 3900 to 4400 K) at 86 to 97 K/ps, with its pressure corrected to DFT's, to 45% of their starting temperature, and then to 300 K in a few ps. VASP, in r²SCAN+rVV10 without spin, then relaxed each glass's atoms and volume at 0 K. Springs kept the hot anions from pairing. So fast a quench leaves more disorder than a real glass has, and the composition may really crystallise or unmix.", "cell": "Number 6 of 6. One cell's values scatter about the glass's.", "atoms_in_the_cell": {"Ge": 19, "O": 68, "Si": 15}, "structure": {"method": "A learned potential's quench, last relaxed in r²SCAN+rVV10 by our DFT code.", "cubic_cell_side_angstrom": 12.087, "positions_angstrom": {"Ge": [[6.24, 1.35, 6.57], [10.02, 5.35, 10.78], [5.08, 7.54, 5.75], [2.67, 8.27, 0.27], [2.31, 6.27, 2.39], [10.35, 11.32, 4.2], [3.63, 3.64, 1.99], [4.41, 0.44, 10.62], [11.05, 11.97, 1.24], [11.35, 3.64, 4.23], [8.21, 7.8, 12.01], [8.89, 1.82, 4.83], [11.24, 7.16, 1.92], [11.12, 6.24, 6.23], [3.71, 2.88, 6.17], [11.71, 8.44, 8.36], [5.37, 10.37, 6.45], [5.49, 1.26, 1.26], [3.02, 9.69, 4.76]], "O": [[6.04, 2.18, 8.1], [11.5, 7.65, 5.26], [2.22, 2.73, 5.38], [4.82, 4.1, 3.21], [9.84, 0.45, 5.33], [10.2, 10.49, 0.87], [0.59, 6.41, 2.55], [11.87, 4.94, 5.31], [7.62, 2.16, 5.94], [8.82, 3.5, 1.8], [2.95, 7.84, 1.95], [11.01, 10.22, 5.34], [11.55, 6.1, 10.42], [7.18, 1.59, 1.02], [3.47, 8.1, 5.31], [2.37, 0.51, 3.92], [9.97, 5.96, 1.98], [8.82, 8.88, 10.78], [3.58, 10.35, 3.24], [3.46, 2.7, 7.87], [4.34, 4.46, 5.81], [5.48, 11.76, 9.46], [6.49, 11.71, 6.53], [5.81, 6.85, 9.72], [8.51, 7.45, 8.6], [0.56, 9.22, 7.12], [10.81, 8.62, 2.75], [4.53, 2.68, 0.87], [2.73, 12.01, 10.85], [4.85, 0.6, 2.75], [5.0, 4.5, 8.96], [3.98, 7.82, 11.35], [6.5, 7.53, 0.07], [9.4, 4.96, 9.2], [10.49, 4.21, 12.02], [5.48, 6.38, 4.51], [8.38, 1.33, 3.25], [11.22, 7.79, 0.27], [1.3, 9.53, 4.61], [2.91, 5.05, 1.26], [4.45, 2.14, 10.21], [6.08, 8.99, 5.59], [3.77, 10.81, 5.9], [11.35, 3.86, 2.49], [2.27, 2.8, 2.7], [5.15, 9.67, 8.03], [8.53, 8.54, 1.47], [0.31, 8.51, 9.96], [9.09, 10.48, 3.28], [2.71, 12.05, 1.39], [2.91, 5.73, 3.94], [11.48, 11.88, 2.95], [5.22, 0.07, 0.03], [5.82, 9.4, 10.55], [0.39, 12.02, 0.21], [7.64, 10.06, 8.79], [11.68, 6.74, 7.83], [4.83, 1.66, 5.59], [10.21, 9.35, 8.51], [7.16, 5.41, 7.86], [9.45, 5.87, 6.63], [9.89, 1.2, 1.02], [4.96, 6.74, 7.29], [1.98, 9.85, 0.12], [1.53, 7.08, 11.8], [8.74, 6.21, 11.59], [0.16, 2.14, 4.21], [9.74, 3.33, 4.81]], "Si": [[4.77, 2.9, 8.82], [4.4, 5.17, 4.35], [8.78, 8.95, 9.16], [5.51, 7.86, 10.93], [6.07, 10.26, 9.22], [10.15, 4.39, 1.53], [1.76, 2.01, 4.02], [0.11, 7.39, 11.11], [1.94, 11.48, 0.1], [3.4, 11.92, 2.84], [5.71, 5.87, 8.43], [0.06, 9.12, 5.56], [8.59, 1.89, 1.75], [9.63, 9.54, 2.07], [8.68, 5.92, 8.07]]}}, "density": {"method": "The volume that VASP's r²SCAN+rVV10 gave after the learned potential's quench.", "known_error": "It was 4% from the measured density (root mean square) in 45 oxide glasses and dense films.", "caution": "Some of these results are doubtful; see the notes after them.", "g_per_cm3": 2.72, "notes_on_the_results": {"caution": ["In this cell, 13% of the volume lies over 2.2 Å from any atom, where another cell of this glass has 5%. Such holes can put the density, the conductivity and the dielectric constants far under a dense film's."]}}, "thermal_conductivity": {"method": "Calculated by the harmonic theory of Allen and Feldman, in r²SCAN+rVV10 without spin, by our plane-wave PAW DFT code. That relaxed the cell's atoms again at its volume, to 0.003 eV/Å, and found its force constants by perturbation theory, at 500 eV and Γ. They were interpolated to 4×4×4 wavevectors, with the long-ranged forces of the Born charges. A mode's diffusivity sums its couplings to the others by the heat flux, and we gave that sum's delta function a Gaussian's standard deviation of 1.3 meV, which is four spacings of the lower half of the modes. The modes have Bose–Einstein statistics, and the structure is frozen at every temperature. Anharmonicity, the long free paths of sound waves, any electrons' heat and a film's interfaces are left out.", "known_error": "It usually reads low, and it failed its check on films. For about 55 bulk oxide glasses at room temperature, it gave a median 0.8 of the measured value, and 0.65 to 1.1 for eight in ten. About a quarter of those were measured as diffusivities, which we multiplied by our own heat capacities. For 19 oxide and nitride films the median was 0.8 too, but that range was 0.5 to 1.6, and it predicted the changes between one laboratory's films no better than assuming none. In–Zn and In–Ga–Zn oxides read 0.45 to 0.75, and no oxide of Hf or Zr could be checked. Other temperatures are nearly unchecked, and the cold values can be much lower still, as Si₃N₄'s was at 100 K.", "at_300_k_w_per_m_k": 0.529, "along_x_y_and_z_at_300_k_w_per_m_k": [0.538, 0.577, 0.473], "by_temperature_w_per_m_k": {"100 K": 0.324, "150 K": 0.412, "200 K": 0.465, "250 K": 0.502, "300 K": 0.529, "400 K": 0.568, "500 K": 0.593, "600 K": 0.61}}, "dielectric_response": {"method": "Perturbation theory in r²SCAN+rVV10 by our DFT code, on a shifted 2×2×2 mesh, with the ions' part from the harmonic modes at Γ. One soft mode can dominate that part in a cell.", "known_error": "These weren't themselves checked against measurements. In 356 oxide cells both constants were a median 2% above those of a method in VASP, whose static constant erred by about 25% against measured oxides. That one was 1.6 to 1.8 times too high for five of nine films with much La or Zr, and only 0.4 to 0.6 of the four highest measured constants, those of Nb₂O₅, SrTa₂O₆, LaLuO₃ and a bismuth borate.", "electronic_dielectric_constant": 2.21, "static_dielectric_constant": 4.05, "mean_born_charges_e": {"Ge": 3.13, "O": -1.58, "Si": 3.18}}, "run_times": ["r²SCAN+rVV10 relaxation, perturbation theory with a field and Allen–Feldman sums in our DFT code (102 atoms): 1,364 s on 16 vCPUs (AMD EPYC)."]}